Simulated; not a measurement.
{"formula": "BaCaTi2N4", "space_group": "P4mm", "property": "refractive index and optical absorption", "method": {"name": "r²SCAN by independent particles, moved to HSE06's gap, without excitons, local fields, phonons or spin–orbit coupling", "program": "dft", "known_error": "In our tests on 54 crystals with direct gaps over 1.2 eV, it missed the refractive index measured below the gap by 3% on average, while Abbe numbers were about a quarter too high, and absorption near the edge was often only half the measured."}, "notes": ["The onsets share the error of HSE06's gap. In our tests on 150 semiconductors to which it gave 1 to 4 eV, HSE06 missed the measured gap by 0.3 eV on average, and was up to about 1 eV too narrow in ionic ones."], "caution": "Some of these results are doubtful; see the notes after them.", "structure": {"cell": {"a": 3.898, "c": 7.773}, "sites": [["Ba", "1a", 0, 0, 0], ["Ca", "1b", 0.5, 0.5, 0.3236], ["Ti", "1a", 0, 0, 0.5742], ["Ti", "1b", 0.5, 0.5, 0.744], ["N", "1a", 0, 0, 0.3398], ["N", "1b", 0.5, 0.5, 0.979], ["N", "2c", 0.5, 0, 0.6577]], "relaxed_in": "r²SCAN", "starting_structure": "a calculated one from the Open Quantum Materials Database"}, "values": {"refractive_index_at_long_wavelengths": 2.65, "electronic_permittivity": 7.01, "refractive_index_at_589_nm": 2.88, "refractive_index_at_589_nm_by_polarisation": {"across c": 2.91, "along c": 2.88}, "birefringence_at_long_wavelengths": 0.057, "birefringence_at_589_nm": 0.027, "abbe_number": null, "onset_of_direct_absorption_at_1_per_μm_eV": 1.95, "onset_above_band_gap_eV": 0.15, "onset_of_direct_absorption_at_10_per_μm_eV": 3.04, "direct_absorption_at_589_nm_per_μm": 8.1, "efficiency_of_an_ideal_solar_cell_0.5_μm_thick_by_direct_absorption_percent": 21.5}, "ground_state": {"method": "r²SCAN", "program": "dft", "energy_above_hull_meV_per_atom": 49, "magnetic_order": "none"}, "notes_on_the_results": {"notes": ["Every transition is moved up by 0.78 eV, which makes the least direct gap 1.95 eV, as in HSE06. The band gap in HSE06 is 1.80 eV, and without phonons nothing is absorbed between the two.", "The transition across r²SCAN's least direct gap, at Γ, is allowed: its Kane energy 2|p|²/m is 2.53 eV, as a mean over polarisations (3.8 across c and 0.00 along c). That is summed over the 2 transitions within about 0.03 eV of the lowest.", "Some polarisation reaches 1 per μm at 1.95 eV, and at 2.94 eV all of them do, a spread of 0.99 eV. By axis, it is first reached at 1.95 eV across c and 2.94 eV along c.", "Up to 9 eV, the mean ε₂, smoothed by 0.1 eV, has peaks of 1.9 at 2.1 eV, 7.6 at 4.9 eV, 7.7 at 6.4 eV and 7.4 at 7.9 eV.", "Light of 589 nm lies above the direct gap, so the index there is the real part of a complex one, which we haven't tested and which can change fast with the wavelength. The mean index doesn't rise from 656 nm to 486, where it is 3.04 and 2.86, so it has no Abbe number.", "Sunlight (AM1.5G) offers 19.7 mA/cm² above the band gap of 1.80 eV, of which a film 500 nm thick on a mirror, with no reflection at its front, absorbs 15.7 by direct transitions. With only the radiative loss of a perfect absorber with that gap, a film's efficiency would be 21.5%.", "Spin–orbit coupling, which is left out, narrows the band gap by 0.05 eV, and may move the onsets by as much.", "The remaining notes are on the crystal's structure and ground state.", "At its size, the gap in r²SCAN is typically 20 to 40% too narrow, by our tests, and can be under half the real one."]}, "run_times": {"this_property": ["HSE06 single point with band energies (8 atoms, 128 k-points, bands at 3 k-points): 18 s on 16 vCPUs (AMD EPYC).", "r²SCAN single point with independent-particle optics, 2 runs (8 atoms, 150 k-points): 12 s (1 k-point for the optics, 32 empty bands) and 2.1 min (46 empty bands, k·p interpolation between the k-points) on 4 vCPUs (AMD EPYC).", "Together these used 14 vCPU-minutes."]}}